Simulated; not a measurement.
{"formula": "BaH2", "space_group": "Pnma", "property": "relaxed structure and ground state", "method": {"name": "SCAN", "program": "VASP 6.6.1", "in_general": "The crystal is relaxed with density functional theory in VASP, a plane-wave PAW code, using SCAN, a meta-GGA functional, with spin. DFT starts from a learned potential's guess (PET-MAD or PET-OMat) where that lies near the starting structure, and from the starting structure too where the guess goes far. A few collinear magnetic orders are tried wherever a moment survives, and the relaxation keeps the starting symmetry unless such an order lowers it. All this is at 0 K, for perfectly ordered crystals, without zero-point energy, spin–orbit coupling, a Hubbard U or long-range dispersion forces. VASP gives the energies, forces and stresses, and our own optimiser moves the atoms and the cell, with the stress corrected for the finite cutoff."}, "values": {"volume_Å3_per_atom": 18.4, "density_g_per_cm3": 4.19, "formation_energy_eV_per_atom": -0.644, "band_gap_eV": 3.3, "least_direct_gap_eV": 3.84, "magnetic_order": "none"}, "structure": {"cell": {"a": 6.793, "b": 4.138, "c": 7.856}, "sites": [["Ba", "4c", 0.2389, 0.25, 0.1139], ["H", "4c", 0.3543, 0.25, 0.4291], ["H", "4c", 0.4718, 0.25, 0.8197]], "relaxed_in": "SCAN", "starting_structure": "a measured one from the Crystallography Open Database", "before_relaxation": {"space_group": "Pnma", "cell": {"a": 6.792, "b": 4.168, "c": 7.858}, "sites": [["Ba", "4c", 0.2397, 0.25, 0.1114], ["H", "4c", 0.354, 0.25, 0.4135], ["H", "4c", 0.457, 0.25, 0.826]]}}, "measured": ["Measured at an unlisted temperature: a = 6.792 Å, b = 4.168 Å and c = 7.858 Å (Zeitschrift für Kristallographie 209, 458, 1994; COD 8103886). The relaxed volume is 0.7% smaller. In the measured cell, the relaxed fractional coordinates put every atom but H within 0.02 Å of its measured place, and every H within 0.13 Å. A measured place of H is often rough, above all where it was found with X-rays, which hardly see H and put it too near the atom that it is bonded to."], "notes_on_the_results": {"notes": ["Relaxed BaH₂: space group Pnma, 12 atoms in the primitive cell, 18.40 Å³ per atom, 4.19 g/cm³", "Neighbours: Ba has 9 H at 2.60 to 2.99 Å. H1 has 4 Ba (1 at 2.60, 2 at 2.61 and 1 at 2.63 Å). H2 has 5 Ba (1 at 2.80, 2 at 2.90 and 2 at 2.99 Å).", "Formation energy: −0.644 eV per atom, from bcc Ba (space group Im-3m) and H₂ molecules.", "Magnetism: no moments survive from a start with parallel spins.", "Band gap (SCAN): 3.30 eV, indirect, from a point near k = (0.27, 0, 0) to a point near k = (0.4, 0.33, 0). The least direct gap is 3.84 eV, at a point near k = (0.4, 0.33, 0). Here k is in the reciprocal axes of the conventional cell."]}, "run_times": {"this_calculation": ["VASP, SCAN single point, 2 runs (12 atoms): 1.8 min (90 k-points) and 2.2 min (24 k-points, spin-polarised, light settings) on 4 vCPUs (AMD EPYC).", "The learned potential PET-OMat, finite-difference Hessian to precondition DFT's relaxation (12 atoms): 11 s on 4 vCPUs (AMD EPYC).", "VASP, SCAN relaxation (12 atoms, 24 k-points, 3 steps): 3.1 min on 4 vCPUs (AMD EPYC).", "VASP, SCAN single point with band energies (12 atoms, 54 k-points, bands at 143 k-points): 8.6 min on 4 vCPUs (AMD EPYC).", "Together these used 64 vCPU-minutes."]}}